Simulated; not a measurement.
{"formula": "Y5Pb3", "space_group": "P6_3/mcm", "property": "relaxed structure and ground state", "method": {"name": "r²SCAN0", "program": "dft", "in_general": "The crystal is relaxed with density functional theory in a plane-wave PAW code, using r²SCAN0, a hybrid of r²SCAN with a quarter of exact exchange, with spin. DFT starts from a learned potential's guess (PET-MAD or PET-OMat) where that lies near the starting structure, and from the starting structure too where the guess goes far. A few collinear magnetic orders are tried wherever a moment survives, and the relaxation keeps the starting symmetry unless such an order lowers it. All this is at 0 K, for perfectly ordered crystals, without zero-point energy, spin–orbit coupling, a Hubbard U or long-range dispersion forces. Here r²SCAN relaxes each crystal first and searches its magnetic orders. r²SCAN0 then relaxes it again on a coarser k-mesh, and its energy is corrected to the usual mesh by the change that r²SCAN shows between the two. In HSE06, where we tested it, that leaves an error of about 2 meV per atom in an insulator, and up to 20 in a metal. Where both functionals give a crystal no moments and a gap of over 0.15 eV, and r²SCAN shows that the coarser mesh displaces its structure, that is corrected in the same way."}, "notes": ["r²SCAN0 began from r²SCAN's result, and ran on a coarser k-mesh. Its energy is corrected to the usual mesh by the change that r²SCAN shows between the two, which in a metal leaves it uncertain by 5 to 20 meV per atom."], "values": {"volume_Å3_per_atom": 29.19, "density_g_per_cm3": 7.58, "formation_energy_eV_per_atom": -0.843, "band_gap_eV": 0.0, "magnetic_order": "none"}, "structure": {"cell": {"a": 8.998, "c": 6.66}, "sites": [["Y", "4d", "1/3", "2/3", 0], ["Y", "6g", 0.2393, 0, 0.25], ["Pb", "6g", 0.6065, 0, 0.25]], "relaxed_in": "r²SCAN0", "starting_structure": "a calculated one from the Materials Project", "before_relaxation": {"space_group": "P6_3/mcm", "cell": {"a": 9.034, "c": 6.658}, "sites": [["Y", "4d", "1/3", "2/3", 0], ["Y", "6g", 0.2389, 0, 0.25], ["Pb", "6g", 0.6065, 0, 0.25]]}}, "notes_on_the_results": {"notes": ["Relaxed Y₅Pb₃: space group P6_3/mcm, 16 atoms in the primitive cell, 29.19 Å³ per atom, 7.58 g/cm³", "Neighbours: Y1 has 6 Pb at 3.23 Å and 8 Y (2 at 3.33 and 6 at 3.88 Å). Y2 has 5 Pb (2 at 3.09, 1 at 3.30 and 2 at 3.61 Å) and 10 Y (2 at 3.73, 4 at 3.88 and 4 at 3.97 Å). Pb has 9 Y at 3.09 to 3.61 Å. The shortest Pb–Pb distance is 3.84 Å.", "Formation energy: −0.843 eV per atom, from hcp Y (space group P6_3/mmc, antiferromagnetic in the lowest state that our search found in r²SCAN0, unlike the real metal) and fcc Pb (space group Fm-3m).", "Magnetism: no moments. r²SCAN gives moments, which didn't survive in r²SCAN0. Weak ones can be lost as a run starts, so that isn't certain.", "r²SCAN had relaxed the crystal to 29.42 Å³ per atom.", "Band gap (r²SCAN0): none, so it is a metal."]}, "run_times": {"this_calculation": ["r²SCAN single point, 9 runs (16 atoms): from 7 s (36 k-points) to 3.4 min (96 k-points, spin-polarised, light settings) on 4 vCPUs, summing to 9.9 min.", "r²SCAN single point, 5 runs: from 11 s (16 atoms, 288 k-points) to 1.7 min (32 atoms, 48 k-points, spin-polarised, light settings) on 16 vCPUs, summing to 3.5 min.", "r²SCAN relaxation (16 atoms, 96 k-points, 4 steps): 12 s on 16 vCPUs (Intel Xeon).", "r²SCAN0 single point, 3 runs (16 atoms, 36 k-points): from 2.2 min to 7.5 min (spin-polarised) on 16 vCPUs (AMD EPYC), summing to 16 min.", "r²SCAN0 relaxation (16 atoms, 36 k-points, 4 steps): 5.2 min on 16 vCPUs (AMD EPYC).", "Together these used 7.2 vCPU-hours."]}}